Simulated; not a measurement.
{"formula": "RbTl2CeI8", "space_group": "P-1", "property": "magnetic ordering temperature, exchange couplings and magnons", "method": {"name": "r²SCAN linear response, with a classical Monte Carlo", "program": "The DFT code and UppASD 6.0.2", "known_error": "Our tests had too few crystals with such spins to give its error, but a weak ferromagnet's temperature can be over ten times too high."}, "notes": ["These values belong to the calculated collinear order, which may well not be the real one, and another order would have others.", "The spins are turned slightly, with all the electrons free to relax, and the energy is mapped on E = −Σ J e·e over pairs of unit vectors, so a positive J favours parallel spins.", "The response is on a k-mesh of 225 points, with 132 empty bands and a smearing of 0.1 eV.", "The Curie–Weiss temperature is much rougher than an ordering temperature, and can have the wrong sign where couplings compete.", "The remaining notes are on the crystal's structure and ground state.", "r²SCAN leaves the 4f electron of trivalent Ce at the Fermi level, which can make an insulator a metal. A partly filled 4f shell has several states in r²SCAN, and a calculation can end in one that is up to 0.1 eV per atom above the lowest.", "Without a U, r²SCAN+rVV10 can turn an insulating oxide or halide with moments into a metal.", "r²SCAN+rVV10 can give a metal moments that are too large, or that the real one lacks, and can choose the wrong order."], "caution": "Some of these results are doubtful; see the notes after them.", "structure": {"cell": {"a": 6.386, "b": 8.18, "c": 10.04, "alpha": 89.67, "beta": 71.83, "gamma": 88.89}, "sites": [["Rb", "1a", 0, 0, 0], ["Tl", "2i", 0.3605, 0.5285, 0.3281], ["Ce", "1f", 0.5, 0, 0.5], ["I", "2i", 0.1717, 0.2721, 0.6286], ["I", "2i", 0.1732, 0.7474, 0.6518], ["I", "2i", 0.2469, 0.4988, 0.0027], ["I", "2i", 0.3939, 0.9726, 0.2238]], "relaxed_in": "r²SCAN+rVV10", "starting_structure": "a calculated one from the Alexandria database"}, "values": {"curie_temperature_K": null}, "ground_state": {"method": "r²SCAN+rVV10", "program": "dft", "energy_above_hull_meV_per_atom": 50, "magnetic_order": "ferromagnetic", "kind_of_order_is_decided_in_this_method": false}, "notes_on_the_results": {"notes": ["Because of the f moments of Ce, none of the figures below is given as a value.", "An oxide or a halide without a gap is often a false metal, whose couplings can be far from the real crystal's.", "In this calculation it is a metal. Its spins are Ce 0.20 μB, with what they induce around them. Spin–orbit coupling is left out, and the functional describes the f moments of Ce badly, so what follows may be far from the truth.", "The chief couplings in meV, each with the first atom's number of such neighbours: Ce–Ce 0.00 (2 at 6.39 Å), −0.05 (2 at 8.18 Å).", "All of one atom's couplings add up to: Ce −0.10 meV. The model fades them out between 7 and 14 Å, and each sum is of the faded ones, though the chief couplings are given whole.", "Cooled in UppASD, the model ends in another collinear order, 0.10 meV per spin below this order. In that state the Ce–Ce pairs at 8.18 Å that are parallel in this order have a mean cosine of −1.00, and the Ce–Ce pairs at 10.04 Å that are parallel in this order have a mean cosine of −1.00.", "In a classical Monte Carlo (UppASD) the cooled state orders at 0.18 K, against 0.42 K in mean field. That state isn't the collinear order that was calculated. Couplings from small turns may not hold so far from the calculated order, so they suggest only that turning some spins would lower it. Moments this small change their size as they turn, which the model leaves out, so the temperatures may be wrong by a factor of two or more. The Curie–Weiss temperature is −0.37 K.", "The remaining notes are on the crystal's structure and ground state.", "The magnetic order is undecided, since the lowest states are too close to rank with confidence."]}, "run_times": {"this_property": ["r²SCAN single point (12 atoms, 40 k-points, spin-polarised, light settings): 16 s on 16 vCPUs (Intel Xeon).", "r²SCAN single point with exchange couplings (12 atoms, 225 k-points, spin-polarised): 20 min on 32 vCPUs (Intel Xeon).", "UppASD, classical Heisenberg Monte Carlo temperature scan with the model's ground state (1 spin and 13 couplings per cell, supercells of some thousands of spins): 27 s on 16 vCPUs (Intel Xeon).", "Together these used 11 vCPU-hours."]}}